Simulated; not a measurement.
{"formula": "Ce2NiB10", "space_group": "Pbam", "property": "electric field gradients and quadrupole couplings", "method": {"name": "r²SCAN", "program": "our DFT code", "known_error": "In our tests on 74 crystals, none a known magnet or with a U, 83 quadrupole couplings lay typically 10% from the measured ones, but small ones can be far off, and in four salts with nearly degenerate d orbitals Fe's Mössbauer splittings were mostly 1.6 to 3 times too large."}, "notes": ["The gradients are for atoms at rest. Vzz is the tensor's principal value of largest size. A coupling is the size of eQVzz/h, for the isotope's tabulated quadrupole moment Q (Stone, IAEA, INDC(NDS)-0833, 2021). A site's number counts its element's sites in the structure's order.", "Spin–orbit coupling is left out, which can move the gradients at and beside Ce. In our tests it moved some heavy elements' by next to nothing, and Bi's in Bi₂Se₃ by over half.", "The gradient at Ni is less sure than the known error says. In our repeats of gradients over 0.3 × 10²¹ V/m² that passed our other checks, our DFT code's and VASP's sizes differed by over a quarter at 17 of 48 sites of Ni and 12 of 44 of Ir, against 4% of all others.", "The gradients are those of the magnetic state, whose order, uneven filling of the orbitals or slight distortion can give a site a gradient or an asymmetry that the structure's symmetry forbids. Where it makes a site's atoms differ, the largest is given. An NQR line leaves out the hyperfine field of that order, which would split it.", "The remaining notes are on the crystal's structure and ground state.", "r²SCAN leaves the 4f electron of trivalent Ce at the Fermi level, which can make an insulator a metal. A partly filled 4f shell has several states in r²SCAN, and a calculation can end in one that is up to 0.1 eV per atom above the lowest.", "r²SCAN can give a metal moments that are too large, or that the real one lacks, and can choose the wrong order."], "caution": "Some of these results are doubtful; see the notes after them.", "values": {"sites": {"Ce": {"Vzz_1e21_V_per_m2": null}, "Ni": {"Vzz_1e21_V_per_m2": 3.83, "asymmetry": 0.95, "isotope": "61Ni", "quadrupole_coupling_size_MHz": 15.0, "highest_NQR_line_MHz": 8.56}, "B1": {"Vzz_1e21_V_per_m2": -0.84, "asymmetry": 0.39, "Vzz_axis": "towards a neighbouring B", "isotope": "11B", "quadrupole_coupling_size_MHz": 0.829, "highest_NQR_line_MHz": 0.425}, "B2": {"Vzz_1e21_V_per_m2": -0.81, "asymmetry": 0.56, "Vzz_axis": "towards a neighbouring B", "isotope": "11B", "quadrupole_coupling_size_MHz": 0.8, "highest_NQR_line_MHz": 0.42}, "B3": {"Vzz_1e21_V_per_m2": -0.84, "asymmetry": 0.06, "Vzz_axis": "towards a neighbouring B", "isotope": "11B", "quadrupole_coupling_size_MHz": 0.823, "highest_NQR_line_MHz": 0.412}, "B4": {"Vzz_1e21_V_per_m2": -0.97, "asymmetry": 0.3, "Vzz_axis": "along c (towards a neighbouring B)", "isotope": "11B", "quadrupole_coupling_size_MHz": 0.951, "highest_NQR_line_MHz": 0.482}}}, "structure": {"cell": {"a": 5.604, "b": 11.15, "c": 4.168}, "sites": [["Ce", "4g", 0.1866, 0.3622, 0], ["Ni", "2b", 0, 0, 0.5], ["B", "4h", 0.031, 0.187, 0.5], ["B", "4h", 0.1266, 0.5407, 0.5], ["B", "4h", 0.1579, 0.6977, 0.5], ["B", "8i", 0.1993, 0.1135, 0.1996]], "relaxed_in": "r²SCAN", "starting_structure": "a measured one from the Crystallography Open Database"}, "ground_state": {"method": "r²SCAN", "program": "our DFT code", "energy_above_hull_meV_per_atom": 0, "magnetic_order": "ferromagnetic"}, "notes_on_the_results": {"notes": ["In 10²¹ V/m², Vzz comes out as −6.47 (asymmetry 0.79) at Ce. That isn't given as a value, since the f shell may be partly filled, and this calculation can't be relied on for which of its orbitals are filled.", "By Löwdin's projections, B1's p orbital along the axis of Vzz holds 0.90 electrons, and the two across it 0.83 each on average; B3's p orbital along the axis of Vzz holds 0.90 electrons, and the two across it 0.79 each on average; B4's p orbital along the axis of Vzz holds 0.90 electrons, and the two across it 0.82 each on average. These counts move charge from anions to cations, so they compare only between sites with like neighbours, and to about 0.03 electron. In our tests an imbalance of under 0.2 electron followed the gradient poorly.", "At Ni, a coarser mesh of k-points may change the gradient by up to a quarter, or by 0.04 × 10²¹ V/m² where it is small.", "Where the asymmetry is near 1, Vzz's sign and axis say little."]}, "run_times": {"this_property": ["Our DFT code, r²SCAN single point with electric field gradients, 2 runs (26 atoms, spin-polarised): 3.0 min (192 k-points) and 6.2 min (378 k-points) on 16 vCPUs (AMD EPYC).", "Our DFT code, r²SCAN single point (26 atoms, 360 k-points, spin-polarised): 2.1 min on 16 vCPUs (AMD EPYC).", "Together these used 3.1 vCPU-hours."]}}